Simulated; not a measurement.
{"material": "amorphous Ge₂₅In₁₆Sb₁₁Se₄₈", "nominal_atomic_percent": {"Ge": 25.0, "In": 16.0, "Sb": 11.0, "Se": 48.0}, "how_its_cells_were_made": "A learned potential (a NEP) cooled 6 melts of about 100 atoms (starting temperature 1200 K) at 0.7 K/ps, under 0.3 GPa, and another, PET-MAD, annealed them. VASP, in r²SCAN+rVV10 without spin, then relaxed each glass's atoms and volume at 0 K. The melts were cooled under a load, which was chosen to bring six trial glasses near their measured densities. So fast a quench leaves more disorder than a real glass has, and the composition may really crystallise or unmix.", "cell": "Number 4 of 6. One cell's values scatter about the glass's.", "atoms_in_the_cell": {"Ge": 26, "In": 17, "Sb": 11, "Se": 50}, "structure": {"method": "A learned potential's quench, last relaxed in r²SCAN+rVV10 by our DFT code.", "cubic_cell_side_angstrom": 14.255, "positions_angstrom": {"Ge": [[9.69, 13.23, 3.22], [3.13, 10.55, 12.57], [12.66, 8.7, 5.09], [1.43, 9.37, 7.44], [13.63, 6.72, 12.14], [6.96, 12.27, 12.16], [4.86, 13.86, 0.67], [13.76, 3.66, 0.29], [6.63, 8.7, 4.28], [14.25, 7.43, 2.31], [2.97, 3.23, 5.51], [0.64, 3.17, 9.67], [7.09, 10.15, 13.38], [9.69, 4.09, 9.74], [2.92, 3.11, 1.57], [0.59, 11.16, 9.07], [5.6, 4.98, 2.94], [10.94, 10.62, 8.18], [11.43, 5.5, 5.85], [12.61, 2.63, 12.44], [9.97, 5.37, 13.67], [4.44, 7.43, 5.79], [2.59, 14.12, 3.81], [0.28, 6.03, 0.16], [7.25, 13.66, 1.85], [6.9, 6.27, 11.56]], "In": [[7.15, 13.23, 6.06], [10.26, 9.0, 11.35], [12.55, 0.29, 8.91], [4.31, 2.73, 10.88], [6.65, 1.67, 8.29], [13.64, 13.33, 2.26], [13.55, 2.73, 4.04], [13.57, 10.21, 11.21], [10.38, 11.71, 14.14], [10.06, 2.07, 6.02], [8.11, 5.56, 6.83], [6.86, 2.63, 13.76], [9.02, 9.99, 4.22], [10.45, 1.89, 1.39], [2.85, 5.47, 14.21], [6.05, 7.96, 1.15], [2.68, 6.56, 10.03]], "Sb": [[2.37, 13.07, 1.33], [1.38, 14.04, 12.0], [3.43, 12.6, 5.86], [2.35, 13.15, 9.33], [0.04, 10.02, 1.64], [2.11, 10.21, 4.87], [2.89, 10.35, 1.9], [14.08, 7.23, 6.79], [8.55, 12.13, 9.87], [1.59, 7.04, 4.52], [13.69, 11.03, 4.35]], "Se": [[6.4, 13.17, 8.57], [12.55, 3.35, 6.39], [9.77, 6.2, 11.37], [7.53, 6.7, 2.93], [4.64, 12.9, 12.68], [3.55, 8.21, 8.15], [6.89, 7.84, 6.66], [11.73, 14.11, 0.44], [0.49, 0.46, 4.77], [1.76, 2.87, 11.73], [7.84, 1.95, 1.84], [12.07, 8.77, 9.35], [3.54, 10.92, 10.19], [0.84, 1.84, 1.11], [5.67, 8.29, 12.8], [8.33, 13.43, 13.81], [6.33, 10.57, 1.36], [9.51, 12.33, 5.54], [7.23, 4.22, 8.89], [10.55, 8.96, 6.21], [7.31, 1.54, 5.72], [11.14, 11.66, 11.63], [13.01, 0.26, 11.63], [9.19, 9.19, 13.85], [1.44, 8.09, 11.69], [3.94, 6.75, 2.05], [4.3, 1.89, 14.09], [11.21, 0.87, 3.94], [0.59, 1.31, 8.2], [12.48, 8.65, 13.13], [12.07, 3.91, 2.03], [4.1, 2.05, 8.42], [10.4, 5.9, 8.13], [10.85, 11.13, 2.47], [6.65, 1.65, 11.39], [0.8, 11.68, 12.98], [12.98, 12.14, 7.68], [1.41, 4.38, 3.85], [3.99, 1.87, 3.49], [4.95, 4.93, 5.41], [8.02, 9.63, 9.94], [7.36, 5.2, 13.83], [9.27, 4.36, 4.83], [4.35, 5.31, 11.84], [11.99, 7.4, 3.18], [1.61, 4.88, 8.38], [5.55, 11.89, 4.57], [12.7, 3.83, 10.36], [10.24, 2.84, 12.98], [10.09, 0.99, 8.41]]}}, "density": {"method": "The volume that VASP's r²SCAN+rVV10 gave after the learned potential's quench.", "known_error": "It was about 4% under the measured density in 32 chalcogenide glasses and films.", "g_per_cm3": 5.23}, "thermal_conductivity": {"method": "Calculated by the harmonic theory of Allen and Feldman, in r²SCAN+rVV10 without spin, by our plane-wave PAW DFT code. That relaxed the cell's atoms again at its volume, to 0.003 eV/Å, and found its force constants by perturbation theory, at 300 eV and Γ. They were interpolated to 4×4×4 wavevectors. The long-ranged forces of the Born charges are left out in this cell, where the filled and empty levels at that k-point, which may be a defect's, lie within 0.5 eV, and the levels there are smeared by 0.05 eV. A mode's diffusivity sums its couplings to the others by the heat flux, and we gave that sum's delta function a Gaussian's standard deviation of 0.39 meV, which is four spacings of the lower half of the modes. The modes have Bose–Einstein statistics, and the structure is frozen at every temperature. Anharmonicity, the long free paths of sound waves, any electrons' heat and a film's interfaces are left out.", "known_error": "It usually reads low, and it failed its check on changes. For about 35 chalcogenide glasses and films at room temperature, it gave a median of about 0.75 of the measured value, and 0.6 to 1.15 for eight in ten. Most bulk selenides read about 0.7, as did Ge₂Sb₂Te₅, the best-measured film, while one laboratory's films and two Te-rich glasses mostly read high. It followed the changes among bulk Ge–Ga–Se glasses, but among like tellurides it did worse than assuming none. Other temperatures are unchecked, and many such glasses soften or crystallise below 600 K.", "at_300_k_w_per_m_k": 0.196, "along_x_y_and_z_at_300_k_w_per_m_k": [0.197, 0.209, 0.183], "by_temperature_w_per_m_k": {"100 K": 0.176, "150 K": 0.187, "200 K": 0.192, "250 K": 0.195, "300 K": 0.196, "400 K": 0.198, "500 K": 0.198, "600 K": 0.199}}, "run_times": ["r²SCAN+rVV10 relaxation, perturbation theory and Allen–Feldman sums in our DFT code (104 atoms): 1,028 s on 16 vCPUs (AMD EPYC)."]}